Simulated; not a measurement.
{"formula": "Rb2B10O14(OH)4·H2O", "space_group": "P-1", "property": "spin–orbit splittings at the band edges", "method": {"name": "r²SCAN with spin–orbit coupling", "program": "dft", "known_error": "In our tests on 11 semiconductors with no atom heavier than tellurium, r²SCAN's split-off energies were typically 5% under the measured ones (in Carrier and Wei, arXiv:cond-mat/0403409), while its gaps are usually too narrow, and its spin splittings have had only one test against measurement (Sakano et al., arXiv:1205.3005)."}, "notes": ["The bands, and so the gap, were made self-consistent with spin–orbit coupling, with no atom moved.", "The crystal has an inversion, which with time reversal keeps every level twofold, so no band's spins are split.", "Coordinates of k are in the reciprocal axes of the conventional cell.", "The remaining notes are on the crystal's structure and ground state.", "The gap in r²SCAN is typically 20 to 30% too narrow, by our tests."], "caution": "The crystal's structure or ground state is in some doubt; see the notes after the results.", "structure": {"cell": {"a": 7.602, "b": 9.236, "c": 12.104, "alpha": 99.62, "beta": 106.99, "gamma": 91.56}, "sites": [["Rb", "2i", 0.0097, 0.4564, 0.2426], ["Rb", "2i", 0.4026, 0.2087, 0.7092], ["H", "2i", 0.0861, 0.8272, 0.5934], ["H", "2i", 0.1207, 0.3694, 0.4984], ["H", "2i", 0.2824, 0.8503, 0.7758], ["H", "2i", 0.1464, 0.9742, 0.7794], ["H", "2i", 0.2406, 0.1133, 0.1312], ["H", "2i", 0.3596, 0.9158, 0.0225], ["B", "2i", 0.0838, 0.146, 0.9738], ["B", "2i", 0.0871, 0.8415, 0.4334], ["B", "2i", 0.0973, 0.8392, 0.2307], ["B", "2i", 0.1335, 0.6723, 0.0578], ["B", "2i", 0.2787, 0.0259, 0.3992], ["B", "2i", 0.3108, 0.5431, 0.5588], ["B", "2i", 0.325, 0.4572, 0.0587], ["B", "2i", 0.4626, 0.2564, 0.3995], ["B", "2i", 0.4891, 0.7415, 0.9689], ["B", "2i", 0.4924, 0.6361, 0.7659], ["O", "2i", 0.007, 0.742, 0.9799], ["O", "2i", 0.02, 0.7873, 0.3166], ["O", "2i", 0.0276, 0.7762, 0.5106], ["O", "2i", 0.0512, 0.1054, 0.8569], ["O", "2i", 0.1991, 0.9093, 0.7266], ["O", "2i", 0.1752, 0.7147, 0.1745], ["O", "2i", 0.1899, 0.4425, 0.4738], ["O", "2i", 0.2106, 0.965, 0.4768], ["O", "2i", 0.205, 0.5529, 0.0057], ["O", "2i", 0.2125, 0.0762, 0.0473], ["O", "2i", 0.2422, 0.9598, 0.2861], ["O", "2i", 0.3403, 0.5445, 0.6753], ["O", "2i", 0.3775, 0.4613, 0.1752], ["O", "2i", 0.3838, 0.3541, 0.9831], ["O", "2i", 0.3893, 0.1537, 0.4476], ["O", "2i", 0.4097, 0.2636, 0.2838], ["O", "2i", 0.4026, 0.6452, 0.5195], ["O", "2i", 0.4154, 0.7276, 0.8509], ["O", "2i", 0.4432, 0.8427, 0.0495]], "relaxed_in": "r²SCAN", "starting_structure": "a measured one from the Crystallography Open Database"}, "values": {"r²SCAN_gap_without_the_coupling_eV": 6.58, "r²SCAN_gap_with_the_coupling_eV": 6.58, "valence_top_at": "near k = (0.42, 0, −0.25)", "conduction_bottom_at": "Γ", "valence_spin_splitting_meV": 0, "valence_spin_splitting_coefficient_α_eV_Å": 0, "conduction_spin_splitting_meV": 0, "conduction_spin_splitting_coefficient_α_eV_Å": 0}, "ground_state": {"method": "r²SCAN", "program": "dft", "energy_above_hull_meV_per_atom": 0, "magnetic_order": "none"}, "notes_on_the_results": {"notes": ["Without the coupling, neither edge is a threefold level that lies clear of the other bands, so no split-off energy is given.", "The remaining notes are on the crystal's structure and ground state.", "The crystal's relaxation moved far from the starting structure."]}, "run_times": {"this_property": ["r²SCAN+SOC single point with band energies (74 atoms, 12 k-points, with a search for the band edges over many further k-points): 97 s on 16 vCPUs (Intel Xeon)."]}}